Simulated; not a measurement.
{"formula": "Y3Pd4Ge4", "space_group": "Immm", "property": "relaxed structure and formation energy", "method": {"name": "r²SCAN", "program": "dft", "known_error": "On alloys and other crystals with few anions or none in our tests, it missed measured formation enthalpies by 0.05 eV per atom and volumes by 1.5% on average. Its competing phases and elements may have used any of our builds. Put on one zero, their energies agreed within 0.13 meV per atom in nine of ten, but about one magnetic run in fifty ended in another state."}, "notes": ["A learned potential took the relaxation's first steps, and DFT finished it. No distortion of lower symmetry was looked for, except any that an order of spins or orbitals brings, so the crystal may be unstable against one.", "The hull is built from a list of measured and predicted phases of these elements, in the same method. Most of those were relaxed by a learned potential and then loosely by DFT, which in a few left the potential's cell as it was.", "In our tests the cohesive energies of 22 transition metals missed by 0.4 eV per atom on average, and a compound carries its elements' errors in proportion.", "The states at the Fermi level are averaged over about 0.1 eV.", "A label such as Y1 counts that element's sites, in the structure's order.", "The formation energy is relative to hcp Y (ferromagnetic in r²SCAN, unlike the real metal; the moments lower that metal by about 40 meV per Y atom), fcc Pd (ferromagnetic in r²SCAN, unlike the real metal; the moments lower that metal by about 10 meV per Pd atom) and diamond Ge.", "Our list of phases has no other structure of this formula, so none was compared."], "structure": {"cell": {"a": 4.169, "b": 7.064, "c": 13.935}, "sites": [["Y", "2a", 0, 0, 0], ["Y", "4j", 0.5, 0, 0.3738], ["Pd", "8l", 0, 0.2992, 0.3238], ["Ge", "4h", 0, 0.1878, 0.5], ["Ge", "4i", 0, 0, 0.218]], "relaxed_in": "r²SCAN", "before_relaxation": {"source": "a calculated one from the Alexandria database", "space_group": "Immm", "cell": {"a": 4.189, "b": 7.118, "c": 14.003}, "sites": [["Y", "2a", 0, 0, 0], ["Y", "4j", 0.5, 0, 0.3744], ["Pd", "8l", 0, 0.299, 0.3242], ["Ge", "4h", 0, 0.1887, 0.5], ["Ge", "4i", 0, 0, 0.2177]]}}, "values": {"formation_energy_eV_per_atom": -0.957, "energy_above_hull_meV_per_atom": 0, "cohesive_energy_eV_per_atom": 4.98, "band_gap_eV": 0.0, "states_at_fermi_level_per_eV_per_atom": 0.56, "unenhanced_sommerfeld_coefficient_mJ_per_K2_per_mol_of_atoms": 1.31, "density_g_per_cm3": 7.95, "volume_Å3_per_atom": 18.66, "magnetic_order": "none", "dimensions_of_bonding": 3, "is_polar": false, "nearest_neighbours_Å": {"Pd–Ge": 2.58, "Y–Ge": 3.01}, "neighbours": {"Y1": "6 Ge at 3.04 Å and 8 Pd at 3.52 Å", "Y2": "6 Ge (2 at 3.01 and 4 at 3.03 Å), 6 Pd (4 at 3.05 and 2 at 3.10 Å) and 1 Y at 3.52 Å", "Pd": "4 Ge (2 at 2.58 and 2 at 2.59 Å), 3 Pd (1 at 2.84 and 2 at 3.01 Å) and 5 Y (2 at 3.05, 1 at 3.10 and 2 at 3.52 Å)", "Ge1": "2 Pd at 2.58 Å, 1 Ge at 2.65 Å and 6 Y (4 at 3.03 and 2 at 3.04 Å)", "Ge2": "6 Pd (2 at 2.58 and 4 at 2.59 Å) and 3 Y (2 at 3.01 and 1 at 3.04 Å)"}, "lowest_mixture_of_other_formulas": [{"formula": "YPdGe", "space_group": "Pmmn", "share_of_atoms": 0.545, "formation_energy_eV_per_atom": -1.053, "structure_is_by_analogy": true}, {"formula": "YPd2Ge2", "space_group": "I4/mmm", "share_of_atoms": 0.455, "formation_energy_eV_per_atom": -0.837, "structure_is_by_analogy": true}], "energy_above_that_mixture_meV_per_atom": -2}, "notes_on_the_results": {"notes": ["The relaxed crystal is itself among the listed phases, one built by analogy with a form of Ho₃Pd₄Ge₄.", "No lower state came from starting with parallel spins."]}, "run_times": {"relaxation_and_ground_state": ["The learned potential PET-MAD, first guess at the structure, which DFT may not use (11 atoms): 21 s on 4 vCPUs (Intel Xeon).", "r²SCAN single point, 5 runs (11 atoms): from 14 s (48 k-points, spin-polarised) to 31 s (432 k-points) on 4 vCPUs (AMD EPYC), summing to 1.7 min.", "r²SCAN relaxation (11 atoms, 192 k-points, 5 steps): 13 s on 16 vCPUs (AMD EPYC).", "r²SCAN single point with band energies (11 atoms, 240 k-points, bands at 171 k-points): 15 s on 16 vCPUs (AMD EPYC).", "Together these used 16 vCPU-minutes."]}}